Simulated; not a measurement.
{"material": "amorphous Al₀.₆Zn₀.₄O₁.₃ on 4H-SiC", "family": "amorphous insulators on GaN and silicon carbide", "design": {"channel": "4H-SiC", "host": "Al", "guest": "Zn", "share": 0.4, "nitrogen": 0}, "what": "one cell of amorphous Al₀.₆Zn₀.₄O₁.₃", "formula": "Al34Zn23O74", "method": "Quenched from the melt with the learned potential PET-MAD, which also gave the vibrations, and relaxed with its cell in r²SCAN (our DFT code). The gap with vibrations is from one snapshot, so its difference from the gap at rest is noisy. A gap is at Γ. It passes over one filled level for every 20 anions, and up to as many empty ones that are spread over fewer than ten atoms. The optical permittivity is from r²SCAN in VASP.", "check_against_measurements": {"summary": "Barriers for holes were compared with 18 photoemission values from three groups, mostly of simple oxides on GaN. A change of insulator within one group's values was 0.63 eV off, against 1.03 eV for predicting no change, but among the metal oxides alone it was hardly better than predicting no change. Barriers for electrons failed the same check (1.6 eV off, no better than no change), and oxynitrides, the interface's own dipole and the other properties are unchecked.", "properties": {"barrier for holes": {"bar": "missed, with an error in a change of 0.63 eV, where 0.5 was allowed and predicting no change gives 1.03", "least_change_taken_as_resolved": "0.65 eV"}}, "failed": {"barrier for electrons": "an error in a change of 1.63 eV, against a bar of 0.50 and 1.60 for predicting no change"}}, "known_limit": "Against 12 measured cases on GaN and SiC, ten of this method's conduction edges were within about 0.8 eV, as often high as low. MgO's was about 3 eV too low, and that of an oxide of Al and Ti 1.5 eV too high. So a change in the barrier for electrons between insulators was no better than predicting none.", "caveats": ["By our own rule, a cell is partly crystallised if its cations' strongest Bragg peak is over half a perfect crystal's. Glassy ones have 0.15 to 0.4 of it, and some lie between.", "The hybrid's gaps of these glasses can miss those of real films by about 2 eV either way. Silica's is 9.9 eV against a measured 8.9 (Afanas'ev and Stesmans, 2000), and MgO's barriers on GaN are 2.3 eV for holes and 0.1 for electrons, against a measured 1.2 and 2.8 (Supardan and colleagues, 2019)."], "quench_ps": 14.1, "partly_crystallised": false, "density_g_cm3": 3.732, "optical_permittivity_zz": 2.98, "gap_ev": {"r2scan": 2.904, "hse06": 4.1, "dielectric_dependent_pbe0": 5.698, "dielectric_dependent_pbe0_with_vibrations": 5.617}, "cations": {"Al": {"anions_around": 4.353, "median_bond_angstrom": 1.789}, "Zn": {"anions_around": 3.87, "median_bond_angstrom": 1.992}}, "largest_force_left_ev_angstrom": 0.03, "structure_from_learned_potential": {"lattice_angstrom": [[11.749, 0.0, 0.0], [0.0, 11.749, 0.0], [0.0, 0.0, 11.749]], "sites_fractional": [["O", 0.8042, 0.1059, 0.542], ["Al", 0.7425, 0.9771, 0.5998], ["Al", 0.3268, 0.9076, 0.3371], ["Zn", 0.4382, 0.6898, 0.0053], ["O", 0.2362, 0.2037, 0.4767], ["O", 0.6583, 0.352, 0.0199], ["O", 0.984, 0.9693, 0.9546], ["O", 0.2789, 0.641, 0.9939], ["Al", 0.005, 0.0141, 0.6652], ["O", 0.567, 0.2374, 0.8386], ["Al", 0.9199, 0.8863, 0.4531], ["O", 0.899, 0.3718, 0.9938], ["O", 0.9607, 0.4807, 0.6356], ["Zn", 0.8671, 0.7756, 0.6783], ["O", 0.1026, 0.8682, 0.1402], ["O", 0.8855, 0.0514, 0.7434], ["O", 0.2667, 0.3888, 0.9198], ["Zn", 0.1381, 0.7273, 0.3782], ["Al", 0.308, 0.3661, 0.0818], ["O", 0.5981, 0.0144, 0.5973], ["O", 0.9545, 0.4826, 0.3947], ["O", 0.4047, 0.1496, 0.3238], ["Zn", 0.1369, 0.9231, 0.8894], ["O", 0.5323, 0.5595, 0.9698], ["O", 0.9698, 0.8849, 0.5944], ["Al", 0.4371, 0.9781, 0.9249], ["O", 0.3167, 0.7718, 0.3975], ["O", 0.745, 0.9611, 0.9596], ["Al", 0.9047, 0.5892, 0.057], ["Al", 0.5023, 0.8709, 0.1449], ["Al", 0.6366, 0.3639, 0.7536], ["Zn", 0.4286, 0.5098, 0.6485], ["O", 0.0897, 0.6385, 0.5082], ["Zn", 0.1491, 0.069, 0.4561], ["Zn", 0.8263, 0.5408, 0.7112], ["O", 0.5179, 0.7259, 0.165], ["Al", 0.9829, 0.8515, 0.0503], ["Al", 0.6628, 0.8805, 0.8486], ["O", 0.2154, 0.4177, 0.3834], ["Al", 0.5561, 0.2255, 0.0033], ["O", 0.3851, 0.9416, 0.2046], ["O", 0.5894, 0.4973, 0.2002], ["Al", 0.6007, 0.6432, 0.251], ["Al", 0.4876, 0.9193, 0.5645], ["Zn", 0.2118, 0.531, 0.515], ["O", 0.1698, 0.6593, 0.2372], ["O", 0.0365, 0.3194, 0.2143], ["Zn", 0.4008, 0.3179, 0.8448], ["O", 0.4465, 0.3387, 0.0205], ["Al", 0.9232, 0.134, 0.4572], ["O", 0.5714, 0.1998, 0.1549], ["O", 0.1822, 0.9545, 0.351], ["O", 0.4793, 0.3701, 0.4113], ["Al", 0.4262, 0.694, 0.4603], ["O", 0.6215, 0.95, 0.1915], ["Al", 0.8991, 0.2887, 0.8704], ["Zn", 0.7017, 0.7346, 0.4758], ["Al", 0.6652, 0.5985, 0.9075], ["Al", 0.9158, 0.3822, 0.2912], ["Al", 0.0363, 0.654, 0.8595], ["O", 0.7638, 0.5525, 0.0183], ["Zn", 0.21, 0.5104, 0.2488], ["O", 0.5314, 0.7756, 0.5344], ["O", 0.8687, 0.1635, 0.9438], ["O", 0.5032, 0.6055, 0.3649], ["O", 0.9381, 0.2693, 0.4051], ["O", 0.9559, 0.0132, 0.3771], ["O", 0.3705, 0.4465, 0.2016], ["O", 0.0856, 0.2499, 0.0185], ["Al", 0.028, 0.3944, 0.0772], ["Zn", 0.1874, 0.7336, 0.0965], ["O", 0.7447, 0.8819, 0.7195], ["O", 0.8829, 0.9209, 0.1593], ["Zn", 0.934, 0.125, 0.0909], ["O", 0.7847, 0.1195, 0.1685], ["Al", 0.694, 0.218, 0.2372], ["O", 0.6869, 0.5098, 0.7854], ["O", 0.0337, 0.1166, 0.5602], ["O", 0.2722, 0.2384, 0.1585], ["O", 0.9069, 0.728, 0.0889], ["O", 0.9079, 0.6664, 0.792], ["O", 0.6526, 0.7407, 0.8854], ["O", 0.9852, 0.8072, 0.3442], ["O", 0.2833, 0.1906, 0.7691], ["O", 0.0306, 0.3223, 0.7996], ["Al", 0.0788, 0.4389, 0.7171], ["O", 0.078, 0.7758, 0.9338], ["Zn", 0.2918, 0.2717, 0.62], ["O", 0.5441, 0.9735, 0.8197], ["Al", 0.0465, 0.9482, 0.2592], ["Al", 0.8647, 0.0285, 0.887], ["O", 0.1321, 0.9977, 0.7368], ["O", 0.7887, 0.3126, 0.7726], ["O", 0.9188, 0.4857, 0.1633], ["Al", 0.7834, 0.4089, 0.0842], ["O", 0.2974, 0.9724, 0.8746], ["O", 0.357, 0.5998, 0.553], ["O", 0.6407, 0.1909, 0.3791], ["O", 0.7727, 0.885, 0.4818], ["O", 0.4863, 0.4126, 0.7438], ["Zn", 0.4014, 0.1182, 0.1598], ["Al", 0.1947, 0.5241, 0.9499], ["Al", 0.75, 0.9824, 0.1192], ["O", 0.3669, 0.9875, 0.6342], ["Zn", 0.3235, 0.291, 0.3468], ["O", 0.6526, 0.3226, 0.6009], ["Al", 0.5465, 0.4463, 0.0626], ["Al", 0.5639, 0.2718, 0.4886], ["Al", 0.9545, 0.5715, 0.5116], ["O", 0.4559, 0.1054, 0.0002], ["O", 0.4574, 0.2095, 0.5838], ["O", 0.0309, 0.5564, 0.9799], ["Zn", 0.5361, 0.116, 0.7192], ["Al", 0.1266, 0.2111, 0.1583], ["O", 0.78, 0.3419, 0.2262], ["O", 0.1861, 0.3991, 0.62], ["Al", 0.478, 0.4685, 0.3033], ["O", 0.8305, 0.6531, 0.5561], ["Zn", 0.8549, 0.7649, 0.2421], ["Zn", 0.3767, 0.1039, 0.4844], ["Zn", 0.7899, 0.2331, 0.6348], ["O", 0.1745, 0.4492, 0.0918], ["Al", 0.2754, 0.0374, 0.7422], ["Zn", 0.5508, 0.057, 0.3192], ["O", 0.4641, 0.856, 0.0019], ["O", 0.4458, 0.9594, 0.4238], ["Zn", 0.0803, 0.3467, 0.4465], ["Zn", 0.1634, 0.2534, 0.8744], ["O", 0.1377, 0.5541, 0.8021], ["O", 0.7231, 0.6978, 0.3117], ["O", 0.0607, 0.0858, 0.1904]]}, "structure_after_r2scan": {"lattice_angstrom": [[11.353, -0.017, 0.067], [-0.017, 12.189, -0.3], [0.067, -0.3, 11.599]], "sites_fractional": [["O", 0.8006, 0.1065, 0.5456], ["Al", 0.7526, 0.9783, 0.6177], ["Al", 0.3236, 0.8881, 0.3531], ["Zn", 0.4449, 0.6877, 0.9936], ["O", 0.2233, 0.2151, 0.4607], ["O", 0.6522, 0.36, 0.0174], ["O", 0.9782, 0.9716, 0.9622], ["O", 0.2782, 0.6464, 0.0028], ["Al", 0.0066, 0.0137, 0.6626], ["O", 0.5719, 0.2326, 0.832], ["Al", 0.9262, 0.8934, 0.4504], ["O", 0.8926, 0.362, 0.9997], ["O", 0.9536, 0.4792, 0.6363], ["Zn", 0.8804, 0.7777, 0.672], ["O", 0.1094, 0.8686, 0.1344], ["O", 0.8682, 0.026, 0.7329], ["O", 0.2556, 0.3994, 0.9219], ["Zn", 0.1332, 0.7296, 0.3979], ["Al", 0.2999, 0.374, 0.0775], ["O", 0.6018, 0.0155, 0.6091], ["O", 0.962, 0.4769, 0.3966], ["O", 0.3991, 0.1329, 0.3118], ["Zn", 0.1391, 0.9252, 0.8893], ["O", 0.5226, 0.5471, 0.9673], ["O", 0.9876, 0.8847, 0.5883], ["Al", 0.438, 0.9739, 0.9317], ["O", 0.3064, 0.7757, 0.4396], ["O", 0.7405, 0.9494, 0.9585], ["Al", 0.9076, 0.5907, 0.0603], ["Al", 0.5012, 0.8527, 0.1474], ["Al", 0.6354, 0.363, 0.7461], ["Zn", 0.436, 0.5124, 0.6632], ["O", 0.0911, 0.6345, 0.5195], ["Zn", 0.1514, 0.0749, 0.4493], ["Zn", 0.8161, 0.555, 0.706], ["O", 0.5536, 0.72, 0.1432], ["Al", 0.9861, 0.8462, 0.0447], ["Al", 0.6577, 0.8599, 0.8476], ["O", 0.2226, 0.4243, 0.3801], ["Al", 0.5606, 0.2326, 0.9946], ["O", 0.3638, 0.8535, 0.2138], ["O", 0.6109, 0.5013, 0.1999], ["Al", 0.6115, 0.6446, 0.248], ["Al", 0.4876, 0.9245, 0.5673], ["Zn", 0.2185, 0.5313, 0.5192], ["O", 0.1772, 0.6628, 0.2534], ["O", 0.0312, 0.314, 0.2222], ["Zn", 0.3922, 0.3156, 0.8417], ["O", 0.4363, 0.3264, 0.0062], ["Al", 0.9221, 0.1327, 0.4606], ["O", 0.5728, 0.2181, 0.1488], ["O", 0.1854, 0.9541, 0.3528], ["O", 0.4826, 0.3717, 0.3887], ["Al", 0.4263, 0.6945, 0.473], ["O", 0.6102, 0.9522, 0.1912], ["Al", 0.8898, 0.286, 0.8681], ["Zn", 0.704, 0.7443, 0.4857], ["Al", 0.6595, 0.5899, 0.9105], ["Al", 0.9124, 0.3689, 0.309], ["Al", 0.039, 0.6583, 0.8527], ["O", 0.7652, 0.5519, 0.0153], ["Zn", 0.1711, 0.5146, 0.2622], ["O", 0.5328, 0.7838, 0.5392], ["O", 0.8689, 0.1571, 0.9259], ["O", 0.4974, 0.6143, 0.3576], ["O", 0.9334, 0.2681, 0.4227], ["O", 0.959, 0.0158, 0.3754], ["O", 0.3974, 0.4566, 0.1708], ["O", 0.0879, 0.2452, 0.0238], ["Al", 0.0195, 0.3835, 0.0875], ["Zn", 0.2267, 0.7511, 0.1309], ["O", 0.7385, 0.8624, 0.7161], ["O", 0.8819, 0.9177, 0.1628], ["Zn", 0.9431, 0.1164, 0.0752], ["O", 0.7858, 0.1149, 0.159], ["Al", 0.6977, 0.2169, 0.2315], ["O", 0.6799, 0.5062, 0.7807], ["O", 0.0352, 0.1154, 0.565], ["O", 0.2752, 0.2578, 0.1687], ["O", 0.9069, 0.7282, 0.0861], ["O", 0.9068, 0.672, 0.7851], ["O", 0.6342, 0.7265, 0.8847], ["O", 0.9918, 0.8125, 0.3412], ["O", 0.2813, 0.199, 0.7664], ["O", 0.0252, 0.3275, 0.799], ["Al", 0.0734, 0.4405, 0.7191], ["O", 0.0729, 0.7858, 0.9167], ["Zn", 0.2939, 0.2766, 0.6134], ["O", 0.5423, 0.9556, 0.82], ["Al", 0.0516, 0.9509, 0.2536], ["Al", 0.8579, 0.0195, 0.8834], ["O", 0.1249, 0.0156, 0.751], ["O", 0.7838, 0.3086, 0.765], ["O", 0.9174, 0.4885, 0.1627], ["Al", 0.7752, 0.4191, 0.0935], ["O", 0.2976, 0.9844, 0.8761], ["O", 0.369, 0.5969, 0.5647], ["O", 0.6418, 0.1892, 0.3726], ["O", 0.778, 0.8905, 0.4892], ["O", 0.4796, 0.4007, 0.7402], ["Zn", 0.415, 0.1473, 0.1513], ["Al", 0.1884, 0.5337, 0.9562], ["Al", 0.7479, 0.9779, 0.1193], ["O", 0.3621, 0.0017, 0.6298], ["Zn", 0.3284, 0.2892, 0.3439], ["O", 0.6529, 0.3371, 0.5862], ["Al", 0.5284, 0.4455, 0.0671], ["Al", 0.5621, 0.2805, 0.4754], ["Al", 0.9544, 0.5668, 0.516], ["O", 0.4686, 0.1035, 0.9971], ["O", 0.4481, 0.2232, 0.5591], ["O", 0.0309, 0.5683, 0.9721], ["Zn", 0.5587, 0.0987, 0.746], ["Al", 0.1291, 0.211, 0.165], ["O", 0.7811, 0.339, 0.2303], ["O", 0.181, 0.3964, 0.6142], ["Al", 0.4843, 0.4771, 0.2956], ["O", 0.8288, 0.6515, 0.5562], ["Zn", 0.8555, 0.7713, 0.2413], ["Zn", 0.377, 0.1021, 0.4782], ["Zn", 0.7904, 0.2498, 0.6108], ["O", 0.1622, 0.453, 0.1007], ["Al", 0.2739, 0.0505, 0.747], ["Zn", 0.5539, 0.0531, 0.3219], ["O", 0.4568, 0.8558, 0.0044], ["O", 0.4493, 0.9569, 0.4219], ["Zn", 0.0931, 0.3401, 0.4606], ["Zn", 0.1564, 0.2604, 0.8727], ["O", 0.1422, 0.5557, 0.7964], ["O", 0.7287, 0.7045, 0.3199], ["O", 0.0696, 0.0855, 0.1892]]}, "run_times": ["r²SCAN and HSE06 on the channel's crystal in our DFT code (8 atoms): 8 s on 16 vCPUs (Intel Xeon).", "melt, quench and vibrations of the glass with PET-MAD, 6 runs (131 atoms): 1,614 to 3,721 s each on 4 vCPUs (AMD EPYC, Intel Xeon).", "r²SCAN relaxation of the glass in our DFT code, 6 runs (131 atoms): 210 to 598 s each on 16 vCPUs (AMD EPYC, Intel Xeon).", "levels of the glass in our DFT code, once with HSE06 and twice with dielectric-dependent PBE0, 6 runs (131 atoms): 362 to 764 s each on 16 vCPUs (AMD EPYC, Intel Xeon).", "melt and quench of the insulator on the channel with PET-MAD, 10 runs (302 atoms): 1,269 to 4,414 s each on 16 vCPUs (AMD EPYC).", "r²SCAN relaxation of the stack in our DFT code, 10 runs (398 atoms): 217 to 685 s each on 16 vCPUs (Intel Xeon)."]}